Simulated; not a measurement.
{"formula": "Rb5PdO2I", "space_group": "P4/mmm", "property": "effective masses", "method": {"name": "r²SCAN+rVV10 without spin–orbit coupling or phonons, as the bare bands' conductivity masses, averaged over each edge's carriers at 300 K", "program": "The DFT code and BoltzTraP2 26.3.1"}, "notes": ["A carrier's mass is the harmonic mean over directions.", "The distance to the next band is the least at one k-point, among the states within 0.1 eV of the edge.", "Spin–orbit coupling on its heavy atoms can change the masses markedly."], "caution": "Some of these results are doubtful; see the notes after them.", "structure": {"cell": {"a": 5.538, "c": 9.464}, "sites": [["Rb", "1a", 0, 0, 0], ["Rb", "4i", 0, 0.5, 0.2927], ["Pd", "1b", 0, 0, 0.5], ["O", "2g", 0, 0, 0.2815], ["I", "1c", 0.5, 0.5, 0]], "relaxed_in": "r²SCAN+rVV10", "starting_structure": "a calculated one from the Alexandria database"}, "values": {"electron_mass_mₑ": 1.2, "electron_masses_by_direction_mₑ": {"in the ab plane": 1.2, "along c": 1.3}, "electron_density_of_states_mass_mₑ": 2.1, "effective_density_of_conduction_states_at_300_K_per_cm3": 7.5e+19, "conduction_bottom_at": "X", "distance_to_the_next_conduction_band_eV": 1.1, "hole_mass_mₑ": 5.4, "hole_masses_by_direction_mₑ": {"in the ab plane": 7.8, "along c": 3.4}, "hole_density_of_states_mass_mₑ": 8.3, "effective_density_of_valence_states_at_300_K_per_cm3": 6e+20, "valence_top_at": "Z", "distance_to_the_next_valence_band_eV": 0.0}, "ground_state": {"method": "r²SCAN+rVV10", "program": "dft", "energy_above_hull_meV_per_atom": 42, "magnetic_order": "none"}, "notes_on_the_results": {"notes": ["Two bands meet at the valence top, to within 5 meV.", "The gap of these bands, 0.45 eV, is well under HSE06's with spin–orbit coupling, 1.36, so their edges may be other states than the real ones, or have other shapes.", "The remaining notes are on the crystal's structure and ground state.", "In r²SCAN+rVV10, a gap as narrow as this crystal's is often half the real one, or less."], "on_the_method": {"known_error": "We have no test on bands as narrow as its holes', whose masses depend strongly on the functional, and whose real carriers often hop as small polarons."}}, "run_times": {"this_property": ["r²SCAN+rVV10 single point with band energies (9 atoms, 72 k-points, bands at 30 k-points): 12 s on 4 vCPUs (Intel Xeon).", "r²SCAN+rVV10 single point with band energies, 4 runs (9 atoms, 72 k-points): from 12 s (bands at 152 k-points) to 27 s (bands at 320 k-points) on 16 vCPUs (Intel Xeon), summing to 75 s.", "BoltzTraP2, band interpolation and Boltzmann transport (9 atoms, 3 bands, 320 irreducible k-points): 4 s on 4 vCPUs (AMD EPYC).", "Together these used 21 vCPU-minutes."]}}